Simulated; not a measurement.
{"formula": "NdNi2As2", "space_group": "I4/mmm", "property": "surface energy and work function", "of": {"face": "(0 0 1)", "termination": "half a plane of Nd, with As at 1.34 Å beneath it as cut"}, "method": {"name": "r²SCAN on a slab", "program": "our DFT code", "known_error": "In our r²SCAN tests, work functions were 0.2 eV too low on average and up to 0.7 (37 faces of 16 crystals), and five elements' mean surface energies within 21% of measurement; compounds' are untested."}, "notes": ["The slab has no spin, so any moment that Ni would take up at the face is left out.", "The surface stress is rough: in our test on one face of a metal, it went from 0.8 to 1.9 N/m with the mesh and the thickness.", "The cut leaves half of one plane on each side, and a face that ends in a whole plane can have very different values.", "The cut breaks 24.0 Nd–As (3.18 Å), 24.0 Nd–Ni (3.22 Å) and 6.0 As–As (2.67 Å) bonds per nm², for the two new faces together.", "The slab is bare and stoichiometric. A learned potential (PET-OMat) chose its cut and starting positions, from which r²SCAN relaxed it. A reconstruction may have been missed, and no other thickness was tried.", "The remaining notes are on the crystal's structure and ground state.", "A real form can lie above another if it is made at high pressure or temperature. DFT can also misrank two forms, as r²SCAN puts rutile above anatase, and hcp Co above bcc.", "Nd is calculated as trivalent, with its 4f electrons held in the core, so their moment and levels are left out. Its PAW file is pslibrary's, regenerated with an added f projector that was set by agreement with VASP."], "caution": "The crystal's structure or ground state is in some doubt; see the notes after the results.", "structure": {"cell": {"a": 4.082, "c": 9.983}, "sites": [["Nd", "2a", 0, 0, 0], ["Ni", "4d", 0, 0.5, 0.25], ["As", "4e", 0, 0, 0.3663]], "relaxed_in": "r²SCAN", "starting_structure": "a calculated one from the Materials Project", "slab": {"atoms": 30, "thickness_A": 15.0, "surface_cell": {"a": 4.08, "b": 8.16, "gamma": 90.0}}}, "values": {"surface_energy_J_per_m2": 1.07, "work_function_eV": 2.42, "tensile_surface_stress_averaged_over_directions_N_per_m": 1.1, "outer_atoms_move_out_from_slab_middle_A": {"Nd": -0.4}}, "ground_state": {"method": "r²SCAN", "program": "our DFT code", "energy_above_hull_meV_per_atom": 23, "magnetic_order_without_4f_moments": "none"}, "notes_on_the_results": {"notes": ["The remaining notes are on the crystal's structure and ground state.", "The crystal lies 23 meV per atom above another structure of this formula, a measured one (COD 1540174) in space group P4/nmm."]}, "run_times": {"this_property": ["The learned potential PET-OMat, first guess at the structure, which DFT may not use (5 atoms): 9 s on 4 vCPUs (Intel Xeon).", "The learned potential PET-OMat, screening and relaxations of candidate slabs, 3 runs (at most 112 atoms): from 42 s (1 face) to 2.5 min (12 faces) on 16 vCPUs (AMD EPYC), summing to 4.0 min.", "Our DFT code, r²SCAN relaxation in a fixed cell, 3 runs (cell with vacuum): from 22 s (30 atoms, 45 k-points, 4 steps) to 2.1 min (30 atoms, 45 k-points, 6 steps) on 16 vCPUs, summing to 3.5 min.", "Our DFT code, r²SCAN single point, 4 runs: from 56 s (10 atoms, 1,274 k-points) to 2.0 min (30 atoms, 98 k-points, cell with vacuum) on 16 vCPUs (Intel Xeon), summing to 5.7 min.", "Our DFT code, r²SCAN single point, 2 runs (5 atoms): 94 s (3,528 k-points) and 1.7 min (2,548 k-points) on 4 vCPUs (Intel Xeon).", "Together these used 3.8 vCPU-hours.", "These runs were for 3 cuts of its faces together."]}}